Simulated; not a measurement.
{"formula": "Tl2PuBr2Cl4", "space_group": "C2/m", "property": "orbital make-up of the electronic states", "method": {"name": "r²SCAN+U (U = 1 eV on Pu), with Löwdin's projections of the states", "program": "dft", "known_error": "We haven't tested it with a U on an f shell, and without a U another choice of orbitals often changes a share by 10 to 60% of itself, and typically moves a centre by 0.1 eV, or by 0.3 for an early metal's d and 0.7 for a metal's p."}, "notes": ["The DFT code projects the states on free atoms' orbitals, made orthogonal by Löwdin's method, and our own script averages over energy, so counts and shares are approximate.", "A shell's centre is the mean energy of the middle 80% of its filled states, over all its element's atoms, and its marks are the means around their 10% and 90% points. Its count includes its share of the bonds, so a formally empty shell has one too.", "Energies are from the valence-band top, and states are counted down to −12 eV, or −17 for Tl 6s, Tl 6p, Pu 6d, Br 4p and Cl 3p. A shell may have gaps between its marks, so its centre is a mean and needn't be a level. Weight in a distant band can pull a mark far out, and the centre too.", "The U lowers the filled states of the shell that it acts on and raises the empty ones, so these figures depend on its size.", "In reality the 5f states of Pu are much changed by spin–orbit coupling and by correlation, which are left out, so their figures are only a rough guide.", "The shares of the highest filled and the lowest empty state are means over any states that are degenerate with them. Those within 0.3 eV can differ, since a flatter band nearby can outweigh that state.", "The rest of the states lies in shells that aren't named, such as most elements' outer s, or in no orbital, as between the atoms. Most metals' empty p shells aren't projected on, so their neighbours' counts and shares take in part of that weight.", "The d shell of Pu is wide enough to take in part of the neighbours' states, so its weight in the filled states can be too high.", "These states are calculated without spin–orbit coupling, which would split Br 4p and Tl 6p.", "The remaining notes are on the crystal's structure and ground state.", "r²SCAN+U can choose the wrong magnetic order, or give one to a crystal that really has none."], "caution": "The crystal's structure or ground state is in some doubt; see the notes after the results.", "structure": {"cell": {"a": 13.439, "b": 7.194, "c": 7.561, "beta": 126.68}, "sites": [["Tl", "4i", 0.2355, 0, 0.7678], ["Pu", "2a", 0, 0, 0], ["Br", "4i", 0.2521, 0, 0.3362], ["Cl", "8j", 0.0458, 0.2471, 0.8057]], "relaxed_in": "r²SCAN+U (U = 1 eV on Pu)", "starting_structure": "a calculated one from the Alexandria database"}, "values": {"filled_shells": {"Tl 6s": {"electrons_per_atom": 2.0, "centre_eV": -2.96, "lower_mark_eV": -4.0, "upper_mark_eV": -0.4}, "Tl 6p": {"electrons_per_atom": 0.6, "centre_eV": null, "lower_mark_eV": null, "upper_mark_eV": -0.9}, "Pu 6d": {"electrons_per_atom": 2.3, "centre_eV": null, "lower_mark_eV": null, "upper_mark_eV": -1.4}, "Pu 5f": {"electrons_per_atom": 4.9, "centre_eV": -1.64, "lower_mark_eV": -2.3, "upper_mark_eV": -0.4}, "Br 4p": {"electrons_per_atom": 5.3, "centre_eV": -1.04, "lower_mark_eV": -2.3, "upper_mark_eV": -0.3}, "Cl 3p": {"electrons_per_atom": 5.3, "centre_eV": -1.71, "lower_mark_eV": -2.9, "upper_mark_eV": -0.6}}, "shares_within_0.3_eV_of_the_valence_band_top_percent": {"Br 4p": 44, "Cl 3p": 28, "Pu 5f": 15, "Tl 6s": 11, "Tl 6p": 1, "the rest": 1}, "shares_within_0.3_eV_of_the_conduction_band_bottom_percent": {"Pu 5f": 86, "Cl 3p": 7, "Br 4p": 6, "the rest": 1}, "shares_of_the_highest_filled_state_percent": {"Br 4p": 38, "Cl 3p": 33, "Tl 6s": 17, "Pu 5f": 11, "the rest": 1}, "shares_of_the_lowest_empty_state_percent": {"Pu 5f": 94, "Cl 3p": 3, "Br 4p": 2, "the rest": 1}, "other_spins_edge_below_the_valence_band_top_eV": 0.17, "other_spins_edge_above_the_conduction_band_bottom_eV": 1.1, "top_and_bottom_have_opposite_spins": false}, "ground_state": {"method": "r²SCAN+U", "program": "dft", "energy_above_hull_meV_per_atom": 39, "magnetic_order": "ferromagnetic", "kind_of_order_is_decided_in_this_method": false}, "notes_on_the_results": {"notes": ["Part of Tl 6p lies far down, among the s bands, which pull its lower mark down to −13.7 eV, and can pull its centre too, which comes out at −3.77 eV, so neither is given as a value.", "Part of Pu 6d lies far down, among the s bands, which pull its lower mark down to −14.0 eV, and can pull its centre too, which comes out at −4.74 eV, so neither is given as a value.", "The remaining notes are on the crystal's structure and ground state.", "The ground state's moments on plutonium are the spins alone, without the orbital moments that spin–orbit coupling brings. The real moments on plutonium, and their order, may be quite different, or they may vanish.", "The magnetic order is undecided, since the lowest states are too close to rank with confidence. The spins lie 7.2 Å or more apart and hardly couple, so they would be paramagnetic at all but the lowest temperatures.", "The gap depends on the order: in r²SCAN+U and on the same k-points, another state, with opposed spins and no net moment, has a gap that is 0.05 eV wider.", "The electrons with a U may settle in several states, and this is the lowest that a search found in this cell."]}, "run_times": {"this_property": ["r²SCAN+U single point with density of states (9 atoms, 100 k-points, 1,089-point k-mesh for the density of states, spin-polarised): 2.0 min on 16 vCPUs (Intel Xeon)."]}}